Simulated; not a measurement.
{"formula": "Cs4PbBr6", "space_group": "R-3c", "property": "vacancy", "of": {"defect": "Br vacancy", "charge": 0}, "method": {"name": "r²SCAN+rVV10 supercell, relaxed in a fixed cell", "program": "dft", "known_error": "In 25 pure metals the vacancy's energy was 0.3 eV from the measured one on average and up to 1.1 eV off, and five vacancies other than O's in compounds with a gap were 0.2 to 1.1 eV too low; no alloy or metallic compound was checked, and of magnetic compounds only two oxides, whose O vacancies were 0.3 and 0.9 eV too high."}, "notes": ["It is in a supercell of 66 atoms that repeats every 13.6 Å.", "In the compound the chemical potential of Br is at most its element's, and wherever it is lower, the vacancy costs less by as much.", "Only the neutral defect was calculated, though in a crystal with a gap a charged one may cost less.", "The values leave out spin–orbit coupling.", "The remaining notes are on the crystal's structure and ground state.", "Without spin–orbit coupling, the gap in r²SCAN+rVV10 of a halide of Tl or Pb is typically about 10% too narrow.", "With spin–orbit coupling a gap in r²SCAN+rVV10 is usually too narrow, so it needn't be nearer the real one than the gap without."], "structure": {"cell": {"a": 13.6, "c": 17.239}, "sites": [["Cs", "6a", 0, 0, 0.25], ["Cs", "18e", 0.377, 0, 0.25], ["Pb", "6b", 0, 0, 0], ["Br", "36f", 0.0297, 0.1948, 0.3979]], "relaxed_in": "r²SCAN+rVV10", "starting_structure": "a measured one from the Crystallography Open Database"}, "values": {"formation_energy_with_its_atom_put_in_its_element_eV": 3.34, "the_same_with_no_atom_moved_eV": 3.61, "element_as": "solid Br₂ (space group Cmce)", "change_of_net_moment_muB": 1.0}, "ground_state": {"method": "r²SCAN+rVV10", "program": "dft", "energy_above_hull_meV_per_atom": 0, "magnetic_order": "none"}, "notes_on_the_results": {"notes": ["Relaxing moves the nearest atoms: 1 Pb by 0.29 Å inwards; 1 Cs by 0.06 Å inwards.", "The crystal's gap in r²SCAN+rVV10 is 4.20 eV, and the vacancy leaves 1.0 electrons in it, about 2.3 eV above the valence band, and 1.0 empty states in it, about 3.6 eV above the valence band.", "A learned potential (PET-OMat) gave DFT its first guess, and found no other low minimum by pushing the atoms around this vacancy."]}, "run_times": {"this_property": ["The learned potential PET-OMat, relaxations of a supercell with a vacancy (65 atoms, 1 defect position): 45 s on 16 vCPUs (AMD EPYC).", "r²SCAN+rVV10 relaxation in a fixed cell, 3 runs (9 k-points): from 9.9 min (66 atoms, 5 steps) to 33 min (65 atoms, 6 steps) on 16 vCPUs, summing to 58 min.", "r²SCAN+rVV10 single point, 4 runs (65 atoms, 9 k-points, spin-polarised): 9.2 to 12 min each on 16 vCPUs (AMD EPYC), summing to 41 min.", "r²SCAN+rVV10 single point (22 atoms, 27 k-points): 40 s on 4 vCPUs (Intel Xeon).", "Together these used 27 vCPU-hours.", "Its runs, timed or not, include those on the perfect crystal, but not any shared ones behind its element's energy."]}}